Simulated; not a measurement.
{"formula": "Li2O", "space_group": "Fm-3m", "property": "an error bar on a formation energy", "method": {"name": "BEEF-vdW's ensemble, starting from the crystal as relaxed in r²SCAN", "program": "VASP 6.6.1", "settings": {"compare": "elements"}, "run_in": "BEEF-vdW", "as_run": ["Energies in BEEF-vdW, by VASP. Each spread is one standard deviation over its ensemble of functionals, with the structures and densities held.", "The crystal was relaxed again in BEEF-vdW, and its volume grew by 4.9%."], "by_quantity": ["formation energy: BEEF-vdW, with its ensemble's spread"], "in_general": "The crystal, its elements and competing phases are relaxed in BEEF-vdW, a trained functional with an ensemble of variants (Wellendorff et al., 2012). Of our 124 nonmagnetic compounds, 65% had a measured enthalpy within one spread. BEEF-vdW's formation enthalpies were 0.18 eV per atom too shallow for insulators, 0.12 for carbides, nitrides and borides, and about right for intermetallics. The spread misses errors that all variants share, as in NiO. VASP gives the energies, their parts, forces and stresses, and ASE makes the ensemble's members from the parts. Our own scripts step the structures to their minima, take differences between phases, and work out the members' spread and shares."}, "notes": ["Energies in BEEF-vdW, by VASP. Each spread is one standard deviation over its ensemble of functionals, with the structures and densities held.", "It wasn't set against any competing phase."], "values": {"formation_energy_in_BEEF-vdW_in_eV_per_atom": -1.907, "spread_of_the_formation_energy_over_BEEF-vdW's_ensemble_in_eV_per_atom": 0.276}, "structure": {"cell": {"a": 4.573}, "sites": [["Li", "8c", 0.25, 0.25, 0.25], ["O", "4a", 0, 0, 0]], "relaxed_in": "r²SCAN", "starting_structure": "a measured one from the Crystallography Open Database"}, "notes_on_the_results": {"notes": ["The crystal was relaxed again in BEEF-vdW, and its volume grew by 4.9%.", "Formation energy: −1.907 eV per atom, with a spread of 0.276, from bcc Li (space group Im-3m) and O₂ molecules."], "on_the_method": {"uncertainty_of_the_calculation": {"formation energy": "0.28 eV per atom"}}}, "run_times": {"this_calculation": ["VASP, BEEF-vdW single point, 2 runs (3 atoms): 7 s (6×6×6 k-mesh, light settings) and 10 s (9×9×9 k-mesh) on 16 vCPUs (AMD EPYC).", "The learned potential PET-OMat, finite-difference Hessian to precondition DFT's relaxation (3 atoms): 11 s on 4 vCPUs (AMD EPYC).", "VASP, BEEF-vdW relaxation (3 atoms, 6×6×6 k-mesh, 3 steps): 18 s on 16 vCPUs (AMD EPYC).", "VASP, BEEF-vdW single point with its error ensemble, 3 runs: from 10 s (3 atoms, 9×9×9 k-mesh) to 4.4 min (2 atoms, 1 k-point, spin-polarised) on 16 vCPUs (AMD EPYC), summing to 4.8 min.", "Together these used 86 vCPU-minutes."]}}